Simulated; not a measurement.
{"formula": "CaO", "space_group": "Fm-3m", "property": "the cohesive energy", "method": {"name": "diffusion Monte Carlo on cohesion, starting from the crystal as relaxed in r²SCAN", "program": "QMCPACK 4.4.0; Quantum ESPRESSO 7.5", "as_run": ["QMCPACK calculated the energy by diffusion Monte Carlo, with the nodes of LDA's orbitals, for the structure that r²SCAN relaxed, and moved no atom."], "by_quantity": ["cohesive energy: diffusion Monte Carlo"], "in_general": "Fixed-node diffusion Monte Carlo on LDA's orbitals with ccECP pseudopotentials, extrapolated from two supercells and two time steps, without vibrations or spin–orbit coupling. In our tests this set-up missed twelve simple crystals' measurements without zero-point energy (Goldzak et al., 2022) by 0.05 eV per atom on average and 0.12 at most. r²SCAN's average was 0.06. This set-up missed some compounds of Ti or later groups' metals by up to 0.8. Quantum ESPRESSO gives the crystal's orbitals and size corrections, and QMCPACK its energy. The free atoms are QMCPACK's on PySCF's orbitals, or PySCF's alone for H, Li, Be, Na and Mg. Our own scripts extrapolate the energies.", "caveats": ["The error is that of the walks' statistics and of the extrapolation from two supercells to an endless crystal, with an allowance for the fixed nodes and the pseudopotentials. That allowance, 0.06 eV per atom, mostly cancels between two forms of one formula. But a run scatters by about 0.02, or about its statistical error where that is larger, and such scatter doesn't cancel."]}, "notes": ["QMCPACK calculated the energy by diffusion Monte Carlo, with the nodes of LDA's orbitals, for the structure that r²SCAN relaxed, and moved no atom.", "The error is that of the walks' statistics and of the extrapolation from two supercells to an endless crystal, with an allowance for the fixed nodes and the pseudopotentials. That allowance, 0.06 eV per atom, mostly cancels between two forms of one formula. But a run scatters by about 0.02, or about its statistical error where that is larger, and such scatter doesn't cancel. The statistical error is a chosen aim, which longer walks would lower."], "structure": {"cell": {"a": 4.795}, "sites": [["Ca", "4a", 0, 0, 0], ["O", "4b", 0.5, 0.5, 0.5]], "relaxed_in": "r²SCAN", "starting_structure": "a measured one from the Crystallography Open Database"}, "values": {"cohesive_energy_by_diffusion_Monte_Carlo_in_eV_per_atom": 5.53, "correction_by_diffusion_Monte_Carlo_to_the_cohesive_energy_in_eV_per_atom": -0.15}, "notes_on_the_results": {"notes": ["Cohesive energy by diffusion Monte Carlo: 5.53 ± 0.09 eV per atom, from free atoms with the same pseudopotentials, without zero-point motion.", "r²SCAN itself gives 5.68 eV per atom, so the correction by diffusion Monte Carlo is −0.15 ± 0.09.", "The walks were in supercells of 8 and 32 atoms at a time step of 0.025 Ha⁻¹, and in the smaller at 0.05 too. Their cohesive energies were first corrected in LDA, by −0.020 and −0.015 eV per atom for their k-points, and by −0.973 and −0.243 for their size, after Kwee, Zhang and Krakauer (2008). The extrapolation to an endless crystal then changes the larger's by +0.051, and that to no time step by −0.075. The walks' statistics alone give an error of 0.024."], "on_the_method": {"uncertainty_of_the_calculation": {"cohesive energy": "0.09 eV per atom"}}}, "run_times": {"this_calculation": ["Quantum ESPRESSO, LDA ground states without and with the KZK finite-size correction (2 atoms, 8×8×8 k-mesh, 420 Ry cutoff): 28 s on 16 vCPUs (Intel Xeon)."]}}